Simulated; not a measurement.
{"formula": "Tl2BaFe3F12", "space_group": "C2/m", "property": "band gap", "method": {"name": "HSE06, without phonons or spin–orbit coupling, but for the values that name the coupling", "program": "dft", "known_error": "In our tests on 44 magnetic insulators of 3d metals, HSE06 missed the measured gap, mostly an edge of absorption, by 0.7 eV on average, and was usually too wide."}, "notes": ["That is with the moments along c, and is only an estimate, since a magnet's band edges may be other states in the two methods.", "Coordinates of k are in the reciprocal axes of the conventional cell.", "The remaining notes are on the crystal's structure and ground state.", "r²SCAN+U can choose the wrong magnetic order, or give one to a crystal that really has none.", "With a U, an order of the d orbitals can distort a crystal far more than it really does."], "caution": "The crystal's structure or ground state is in some doubt; see the notes after the results.", "structure": {"cell": {"a": 12.295, "b": 7.59, "c": 7.238, "beta": 120.76}, "sites": [["Tl", "4i", 0.3712, 0, 0.6007], ["Ba", "2a", 0, 0, 0], ["Fe", "2c", 0, 0, 0.5], ["Fe", "4e", 0.25, 0.25, 0], ["F", "4i", 0.1343, 0, 0.4309], ["F", "4i", 0.2691, 0, 0.0907], ["F", "8j", 0.0881, 0.1895, 0.7523], ["F", "8j", 0.1609, 0.2822, 0.1501]], "relaxed_in": "r²SCAN+U (U = 2.5 eV on Fe)", "starting_structure": "a calculated one from the Alexandria database"}, "values": {"band_gap_eV": 1.22, "gap_type": "direct", "valence_top_at": "zone-boundary point k = (0.5, 0.5, −0.5)", "conduction_bottom_at": "zone-boundary point k = (0.5, 0.5, −0.5)", "least_direct_gap_eV": 1.22, "band_gap_with_spin_orbit_eV": 1.22, "sizes_of_the_largest_moments_within_atomic_spheres_μB": {"Fe": 4.08, "F": 0.11}}, "ground_state": {"method": "r²SCAN+U", "program": "dft", "energy_above_hull_meV_per_atom": 8, "band_gap_eV": 0.64, "band_gap_with_spin_orbit_eV": 0.64, "magnetic_order": "ferrimagnetic", "kind_of_order_is_decided_in_this_method": false}, "notes_on_the_results": {"notes": ["Both edges belong to the minority spin.", "Spin–orbit coupling doesn't change the gap in r²SCAN+U on this structure, and so is taken not to change HSE06's.", "The remaining notes are on the crystal's structure and ground state.", "The crystal's relaxation began in space group R-3m with 18 atoms in the primitive cell, and didn't keep that symmetry.", "The magnetic order is undecided, since the lowest states are too close to rank with confidence."]}, "run_times": {"this_property": ["HSE06 single point with band energies (18 atoms, 3×3×3 k-mesh, bands at 7 k-points, spin-polarised): 1.7 min on 16 vCPUs (Intel Xeon)."]}}